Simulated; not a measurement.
{"formula": "La", "space_group": "P6_3/mmc", "property": "the elastic constants, and the bulk, shear and Young's moduli", "method": {"name": "small strains, starting from the crystal as relaxed in r²SCAN", "program": "VASP 6.6.1", "run_in": "r²SCAN", "as_run": ["VASP strained the relaxed crystal, in r²SCAN."], "in_general": "The cell is strained slightly along each independent direction, its atoms are relaxed, and the elastic constants are read from the stresses, in the ground state's own method and magnetic order. The moduli are Hill's means for a dense polycrystal at 0 K. They say how a perfect crystal gives at first, and nothing of when it yields or breaks. Our DFT code, VASP or ABINIT gives the forces and stresses, and our own scripts fit the constants to them. Outside our DFT code they also relax the atoms, and they correct VASP's stress for its cutoff."}, "notes": ["VASP strained the relaxed crystal, in r²SCAN."], "structure": {"cell": {"a": 3.787, "c": 12.035}, "sites": [["La", "2a", 0, 0, 0], ["La", "2c", "1/3", "2/3", 0.25]], "relaxed_in": "r²SCAN", "starting_structure": "a measured one from the Crystallography Open Database"}, "values": {"bulk_modulus_in_GPa": 23, "shear_modulus_in_GPa": 12, "Young's_modulus_in_GPa": 31}, "notes_on_the_results": {"notes": ["Elastic constants in GPa (atoms relaxed under strains of about 2%, x along a and y in the plane of a and b): C₁₁ = 39.9, C₁₂ = 17.8, C₁₃ = 10.7, C₃₃ = 45.8, C₄₄ = 11.1.", "A polycrystal, by Hill's mean: bulk modulus 22.7 GPa, shear modulus 12.2 GPa, Young's modulus 31.1 GPa, Poisson's ratio 0.27."]}, "run_times": {"this_calculation": ["The learned potential PET-OMat, finite-difference Hessian to precondition DFT's relaxation, 4 runs (4 atoms): 1 to 7 s each on 4 vCPUs (AMD EPYC), summing to 16 s.", "VASP, r²SCAN relaxation in a fixed cell for the elastic constants, 2 runs (4 atoms, 2,400 k-points, 1 step): 2.0 to 2.2 min each on 16 vCPUs (Intel Xeon).", "VASP, r²SCAN relaxation in a fixed cell for the elastic constants, 2 runs (4 atoms, 2,400 k-points): 28 min (3 steps) and 44 min (7 steps) on 32 vCPUs (AMD EPYC).", "Together these used 39 vCPU-hours."]}}